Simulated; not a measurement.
{"formula": "Ga2HfCl4F2", "space_group": "C2/m", "property": "band gap", "method": {"name": "HSE06, without phonons or spin–orbit coupling, but for the values that name the coupling", "program": "dft"}, "notes": ["The change that spin–orbit coupling makes to the gap is from HSE06 made self-consistent with it.", "Coordinates of k are in the reciprocal axes of the conventional cell."], "caution": "The crystal's structure or ground state is in some doubt; see the notes after the results.", "values": {"band_gap_eV": 4.25, "gap_type": "indirect", "valence_top_at": "zone-boundary point k = (1, 0, 0)", "conduction_bottom_at": "Γ", "least_direct_gap_eV": 4.44, "least_direct_gap_at": "zone-boundary point k = (1, 0, 0)", "band_gap_with_spin_orbit_eV": 4.25, "least_direct_gap_with_spin_orbit_eV": 4.43}, "structure": {"cell": {"a": 10.944, "b": 7.083, "c": 5.404, "beta": 100.28}, "sites": [["Ga", "4i", 0.2814, 0, 0.6545], ["Hf", "2a", 0, 0, 0], ["Cl", "8j", 0.1065, 0.2438, 0.795], ["F", "4i", 0.1404, 0, 0.2907]], "relaxed_in": "r²SCAN+rVV10", "starting_structure": "a calculated one from the Alexandria database"}, "ground_state": {"method": "r²SCAN+rVV10", "program": "dft", "energy_above_hull_meV_per_atom": 119, "band_gap_eV": 3.56, "band_gap_with_spin_orbit_eV": 3.55, "magnetic_order": "none"}, "notes_on_the_results": {"notes": ["The remaining notes are on the crystal's structure and ground state.", "The crystal's relaxation moved far from the starting structure."], "on_the_method": {"known_error": "In our tests on ten ionic halides to which it gave 4 to 6 eV, HSE06 was 1.1 to 2.6 eV narrower than the measured band gap."}}, "run_times": {"this_property": ["HSE06 single point with band energies, 2 runs (9 atoms): 9 s (3×3×3 k-mesh, bands at 1 k-point) and 14 s (36 k-points, bands at 5 k-points) on 16 vCPUs (Intel Xeon).", "HSE06+SOC single point with band energies (9 atoms, 3×3×3 k-mesh, bands at 1 k-point): 71 s on 16 vCPUs (Intel Xeon).", "Together these used 25 vCPU-minutes."]}}